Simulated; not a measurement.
{"formula": "RbCuCrTeSeS", "space_group": "P2_1/m", "property": "relaxed structure and formation energy", "method": {"name": "r²SCAN", "program": "dft", "known_error": "On magnetic metals in our tests, it missed measured formation enthalpies by 0.08 eV per atom and volumes by 2% on average. Its competing phases and elements may have used any of our builds. Put on one zero, their energies agreed within 0.13 meV per atom in nine of ten, but about one magnetic run in fifty ended in another state."}, "notes": ["A learned potential took the relaxation's first steps, and DFT finished it. No distortion of lower symmetry was looked for, except any that an order of spins or orbitals brings, so the crystal may be unstable against one.", "The values with spin–orbit coupling rest on a further run, with no atom moved and the spins started along c. All the others leave it out.", "The hull is built from a list of measured and predicted phases of these elements, in the same method. Most of those were relaxed by a learned potential and then loosely by DFT, which in a few left the potential's cell as it was.", "In our tests the cohesive energies of 22 transition metals missed by 0.4 eV per atom on average, and a compound carries its elements' errors in proportion.", "The states at the Fermi level are averaged over about 0.1 eV.", "Our list of phases has no other structure of this formula, so none was compared.", "Without a U, r²SCAN can turn an insulating sulfide or selenide with moments into a metal, as r²SCAN did GaV₄S₈ in our tests, though most such metals had no gap in HSE06 either.", "r²SCAN can give a metal moments that are too large, or that the real one lacks, and can choose the wrong order."], "caution": "Some of these results are doubtful; see the notes after them.", "structure": {"cell": {"a": 8.7, "b": 3.689, "c": 10.17, "beta": 114.92}, "sites": [["Rb", "2e", 0.232, 0.25, 0.2256], ["Cu", "2e", 0.0701, 0.25, 0.6026], ["Cr", "2e", 0.6612, 0.25, 0.1361], ["Te", "2e", 0.7457, 0.25, 0.4405], ["Se", "2e", 0.1307, 0.25, 0.8529], ["S", "2e", 0.5275, 0.25, 0.8788]], "relaxed_in": "r²SCAN", "before_relaxation": {"source": "a calculated one from the Open Quantum Materials Database", "space_group": "P2_1/m", "cell": {"a": 8.691, "b": 3.692, "c": 10.147, "beta": 115.08}, "sites": [["Rb", "2e", 0.2399, 0.25, 0.2332], ["Cu", "2e", 0.0683, 0.25, 0.6071], ["Cr", "2e", 0.6663, 0.25, 0.1364], ["Te", "2e", 0.7418, 0.25, 0.436], ["Se", "2e", 0.1289, 0.25, 0.8593], ["S", "2e", 0.5219, 0.25, 0.8793]]}}, "values": {"formation_energy_eV_per_atom": -0.82, "energy_above_hull_meV_per_atom": 31, "cohesive_energy_eV_per_atom": 3.47, "band_gap_eV": 0.0, "states_at_fermi_level_per_eV_per_atom": 0.26, "unenhanced_sommerfeld_coefficient_mJ_per_K2_per_mol_of_atoms": 0.61, "density_g_per_cm3": 4.93, "volume_Å3_per_atom": 24.67, "magnetic_order": "ferromagnetic", "kind_of_order_is_decided_in_this_method": false, "net_moment_μB_per_formula_unit": 2.6, "formation_energy_with_spin_orbit_eV_per_atom": -0.818, "band_gap_with_spin_orbit_eV": 0.0, "states_at_fermi_level_with_spin_orbit_per_eV_per_atom": 0.26, "dimensions_of_bonding": 3, "is_polar": false, "nearest_neighbours_Å": {"Cr–S": 2.37, "Cu–Se": 2.37, "Cu–Te": 2.6, "Rb–S": 3.28}, "neighbours": {"Rb": "2 S at 3.28 Å, 3 Se (2 at 3.45 and 1 at 3.51 Å), 2 Rb at 3.69 Å and 3 Te (2 at 3.80 and 1 at 4.06 Å)", "Cu": "1 Se at 2.37 Å, 3 Te at 2.60 Å and 2 Cu at 2.66 Å [CuSeTe₃ tetrahedron, angles 90 to 118°]", "Cr": "3 S (1 at 2.37 and 2 at 2.43 Å), 2 Se at 2.55 Å and 1 Te at 2.86 Å [CrS₃Se₂Te octahedron, angles 84 to 99°]", "Te": "3 Cu at 2.60 Å, 1 Cr at 2.86 Å and 3 Rb (2 at 3.80 and 1 at 4.06 Å)", "Se": "1 Cu at 2.37 Å, 2 Cr at 2.55 Å and 3 Rb (2 at 3.45 and 1 at 3.51 Å)", "S": "3 Cr (1 at 2.37 and 2 at 2.43 Å) and 2 Rb at 3.28 Å"}, "shortest_distances_of_other_pairs_Å": {"Cu–Cr": 3.27, "Cr–Cr": 3.52}, "lowest_mixture_of_other_formulas": [{"formula": "RbCu2TeSe", "space_group": "I4mm", "share_of_atoms": 0.312, "formation_energy_eV_per_atom": -0.586, "structure_is_from": "OQMD"}, {"formula": "RbCr5S8", "space_group": "C2/m", "share_of_atoms": 0.292, "formation_energy_eV_per_atom": -1.152, "structure_is_from": "the Materials Project"}, {"formula": "RbCr3Se5", "space_group": "C2/m", "share_of_atoms": 0.188, "formation_energy_eV_per_atom": -0.998, "structure_is_by_analogy": true}, {"formula": "Rb2Te3", "space_group": "Pnma", "share_of_atoms": 0.104, "formation_energy_eV_per_atom": -0.877, "structure_is_from": "the Materials Project"}, {"formula": "RbCu2Te2", "space_group": "I4/mmm", "share_of_atoms": 0.104, "formation_energy_eV_per_atom": -0.509, "structure_is_from": "OQMD"}], "energy_above_that_mixture_meV_per_atom": 31}, "notes_on_the_results": {"notes": ["Through its 3 Te and 1 Se, Cu shares edges with 2 Cu and 2 Cr, and corners with 2 Cu (Cu–Te–Cu 90°) and 1 Cr. Through its 1 Te, 2 Se and 3 S, Cr shares edges with 2 Cu and 4 Cr, and a corner with 1 Cu. That count leaves out Rb.", "The formation energy is relative to bcc Rb, fcc Cu, antiferromagnetic bcc Cr, trigonal Te, trigonal Se and orthorhombic S₈.", "The magnetic order is undecided, since the lowest states are too close to rank with confidence.", "Its electrons could fill whole bands, but these overlap the next by at least 1.63 eV."]}, "run_times": {"relaxation_and_ground_state": ["The learned potential PET-OMat, first guess at the structure, which DFT may not use (12 atoms): 7 s on 4 vCPUs (AMD EPYC).", "r²SCAN single point (12 atoms, 40 k-points, spin-polarised): 41 s on 4 vCPUs (Intel Xeon).", "r²SCAN single point, 18 runs: from 14 s (12 atoms, 180 k-points, spin-polarised, light settings) to 77 s (24 atoms, 90 k-points, spin-polarised, light settings) on 16 vCPUs, summing to 11 min.", "r²SCAN relaxation, 4 runs (spin-polarised): from 41 s (12 atoms, 120 k-points, 6 steps) to 2.3 min (24 atoms, 160 k-points, 4 steps) on 16 vCPUs (Intel Xeon), summing to 4.9 min.", "r²SCAN single point with band energies (12 atoms, 320 k-points, bands at 251 k-points, spin-polarised): 44 s on 16 vCPUs (Intel Xeon).", "r²SCAN single point with density of states (12 atoms, 70 k-points, 560-point k-mesh for the density of states, spin-polarised): 26 s on 16 vCPUs (Intel Xeon).", "r²SCAN+SOC single point with density of states (12 atoms, 70 k-points, 560-point k-mesh for the density of states): 86 s on 16 vCPUs (Intel Xeon).", "Together these used 5.0 vCPU-hours."]}}